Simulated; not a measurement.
{"formula": "LaMgAg4", "space_group": "F-43m", "property": "relaxed structure and formation energy", "method": {"name": "r²SCAN", "program": "dft", "known_error": "On alloys and other crystals with few anions or none in our tests, it missed measured formation enthalpies by 0.05 eV per atom and volumes by 1.5% on average. Its competing phases and elements may have used any of our builds. Put on one zero, their energies agreed within 0.13 meV per atom in nine of ten, but about one magnetic run in fifty ended in another state."}, "notes": ["A learned potential took the relaxation's first steps, and DFT finished it. No distortion of lower symmetry was looked for, except any that an order of spins or orbitals brings, so the crystal may be unstable against one.", "The hull is built from a list of measured and predicted phases of these elements, in the same method. Most of those were relaxed by a learned potential and then loosely by DFT, which in a few left the potential's cell as it was.", "In our tests the cohesive energies of 22 transition metals missed by 0.4 eV per atom on average, and a compound carries its elements' errors in proportion.", "The states at the Fermi level are averaged over about 0.1 eV.", "The formation energy is relative to double hcp La, hcp Mg and fcc Ag.", "Our list of phases has no other structure of this formula, so none was compared."], "values": {"formation_energy_eV_per_atom": -0.22, "energy_above_hull_meV_per_atom": 41, "cohesive_energy_eV_per_atom": 3.07, "band_gap_eV": 0.0, "states_at_fermi_level_per_eV_per_atom": 0.49, "unenhanced_sommerfeld_coefficient_mJ_per_K2_per_mol_of_atoms": 1.15, "density_g_per_cm3": 7.75, "volume_Å3_per_atom": 21.25, "magnetic_order": "none", "dimensions_of_bonding": 3, "is_polar": false, "nearest_neighbours_Å": {"Ag–Ag": 2.8, "La–Ag": 3.31, "Mg–Ag": 3.31}, "neighbours": {"La": "12 Ag at 3.31 Å and 4 Mg at 3.46 Å", "Mg": "12 Ag at 3.31 Å and 4 La at 3.46 Å", "Ag": "6 Ag (3 at 2.80 and 3 at 2.85 Å), 3 Mg at 3.31 Å and 3 La at 3.31 Å [icosahedron]"}, "lowest_mixture_of_other_formulas": [{"formula": "La2Mg3Ag9", "space_group": "C222", "share_of_atoms": 0.353, "formation_energy_eV_per_atom": -0.259, "structure_is_from": "the Materials Project"}, {"formula": "La14Ag51", "space_group": "P-6", "share_of_atoms": 0.328, "formation_energy_eV_per_atom": -0.253, "structure_is_from": "the Materials Project"}, {"formula": "LaMg2Ag4", "space_group": "I4/mmm", "share_of_atoms": 0.318, "formation_energy_eV_per_atom": -0.273, "structure_is_from": "OQMD"}], "energy_above_that_mixture_meV_per_atom": 41}, "structure": {"cell": {"a": 7.989}, "sites": [["La", "4a", 0, 0, 0], ["Mg", "4c", 0.25, 0.25, 0.25], ["Ag", "16e", 0.6239, 0.6239, 0.6239]], "relaxed_in": "r²SCAN", "before_relaxation": {"source": "a calculated one from the Alexandria database", "space_group": "F-43m", "cell": {"a": 8.046}, "sites": [["La", "4a", 0, 0, 0], ["Mg", "4c", 0.25, 0.25, 0.25], ["Ag", "16e", 0.624, 0.624, 0.624]]}}, "notes_on_the_results": {"notes": ["No lower state came from starting with parallel or opposed spins."]}, "run_times": {"relaxation_and_ground_state": ["The learned potential PET-MAD, first guess at the structure, which DFT may not use (6 atoms): 11 s on 4 vCPUs (AMD EPYC).", "r²SCAN single point, 9 runs: from 7 s (6 atoms, 7×7×7 k-mesh, light settings) to 33 s (12 atoms, 216 k-points, spin-polarised, light settings) on 4 vCPUs (AMD EPYC), summing to 99 s.", "r²SCAN single point (12 atoms, 256 k-points, spin-polarised, light settings): 13 s on 16 vCPUs (AMD EPYC).", "r²SCAN relaxation (6 atoms, 7×7×7 k-mesh, 4 steps): 11 s on 4 vCPUs (AMD EPYC).", "r²SCAN single point with band energies (6 atoms, 7×7×7 k-mesh, bands at 72 k-points): 13 s on 4 vCPUs (AMD EPYC).", "Together these used 12 vCPU-minutes."]}}